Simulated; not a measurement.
{"formula": "Rb3BAs2", "space_group": "C2/c", "property": "surface energy and band edges", "of": {"face": "(0 0 1)", "termination": "Rb, with As at 1.12 Å beneath it as cut"}, "method": {"name": "r²SCAN+rVV10 on a slab, with HSE06 for the band edges that are marked so", "program": "dft", "known_error": "In our tests on ten faces, ionisation energies were on average 0.4 eV off in HSE06 and 0.8 in r²SCAN, and up to 1.1 and 1.7 too low (MgO), and seven faces' affinities 0.3 and 0.4 eV off on average, and up to 0.9 and 1.2; the surface energy is untested."}, "notes": ["The band edges are the crystal's own, and leave out the face's states in the gap.", "The slab is bare and stoichiometric. A learned potential (PET-OMat) chose its cut and starting positions, from which r²SCAN+rVV10 relaxed it, with its middle held. A reconstruction may have been missed.", "The remaining notes are on the crystal's structure and ground state.", "The gap in r²SCAN+rVV10 is typically 20 to 30% too narrow, by our tests."], "caution": "Some of these results are doubtful; see the notes after them.", "structure": {"cell": {"a": 9.693, "b": 9.356, "c": 9.621, "beta": 111.25}, "sites": [["Rb", "4e", 0, 0.1502, 0.25], ["Rb", "8f", 0.2058, 0.447, 0.9833], ["B", "4e", 0, 0.7833, 0.25], ["As", "8f", 0.126, 0.2201, 0.6421]], "relaxed_in": "r²SCAN+rVV10", "starting_structure": "a calculated one from the Materials Project", "slab": {"atoms": 36, "thickness_A": 26.9, "surface_cell": {"a": 6.74, "b": 6.74, "gamma": 92.0}}}, "values": {"surface_energy_J_per_m2": 0.32, "ionisation_energy_eV": 2.37, "electron_affinity_eV": 0.56, "ionisation_energy_hse06_eV": 2.55, "electron_affinity_hse06_eV": 0.43, "gap_at_face_eV": 1.48, "empty_surface_states_below_conduction_bottom_eV": 0.33, "tensile_surface_stress_averaged_over_directions_N_per_m": 0.2, "outer_atoms_move_out_from_slab_middle_A": {"Rb": -0.15}}, "ground_state": {"method": "r²SCAN+rVV10", "program": "dft", "energy_above_hull_meV_per_atom": 0, "magnetic_order": "none"}, "notes_on_the_results": {"notes": ["The lowest of the face's empty states lies only 0.89 eV under the vacuum level, and so may reach well outside the face.", "The cut breaks 13.2 Rb–As (3.58 to 3.72 Å) and 4.4 Rb–B (3.43 Å) bonds per nm², besides 8.8 Rb–Rb (3.61 to 4.23 Å) and 4.4 Rb–As (4.11 Å) contacts, for the two new faces together."]}, "run_times": {"this_property": ["The learned potential PET-OMat, first guess at the structure, which DFT may not use (12 atoms): 9 s on 4 vCPUs (AMD EPYC).", "The learned potential PET-OMat, screening and relaxations of candidate slabs, 3 runs (at most 128 atoms): from 36 s (1 face) to 6.7 min (16 faces) on 16 vCPUs (AMD EPYC), summing to 8.1 min.", "r²SCAN+rVV10 relaxation in a fixed cell, 7 runs (cell with vacuum): from 12 s (24 atoms, 6 k-points, 5 steps) to 31 s (36 atoms, 6 k-points, 4 steps) on 16 vCPUs, summing to 2.4 min.", "r²SCAN+rVV10 single point, 8 runs (cell with vacuum): from 5 s (24 atoms, 4 k-points) to 46 s (36 atoms, 9 k-points) on 16 vCPUs, summing to 2.4 min.", "r²SCAN+rVV10 single point, 5 runs: from 9 s (12 atoms, 3×3×3 k-mesh) to 34 s (24 atoms, 4 k-points, cell with vacuum) on 4 vCPUs (Intel Xeon), summing to 1.7 min.", "r²SCAN+rVV10 single point with band energies, 3 runs (36 atoms, cell with vacuum): from 23 s (6 k-points, bands at 17 k-points) to 80 s (9 k-points, bands at 17 k-points) on 16 vCPUs (AMD EPYC), summing to 2.1 min.", "r²SCAN+rVV10 single point with band energies, 2 runs (12 atoms, bands at 1 k-point): 11 s (18 k-points) and 14 s (30 k-points) on 4 vCPUs (Intel Xeon).", "HSE06 single point with band energies (12 atoms, 30 k-points, bands at 4 k-points): 11 s on 16 vCPUs (AMD EPYC).", "HSE06 single point, 3 runs (24 atoms, 4 k-points, cell with vacuum): 16 to 20 s each on 16 vCPUs (AMD EPYC), summing to 53 s.", "Together these used 4.4 vCPU-hours.", "These runs were for 4 cuts of its faces together."]}}